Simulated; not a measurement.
{"formula": "Cs6AuCl5", "space_group": "C2/m", "property": "electric field gradients and quadrupole couplings", "method": {"name": "r²SCAN+rVV10", "program": "dft", "known_error": "These runs use's own PAW data, which differ from the ground state's."}, "notes": ["The gradients are for atoms at rest. Vzz is the tensor's principal value of largest size. A coupling is the size of eQVzz/h, for the isotope's tabulated quadrupole moment Q (Stone, IAEA, INDC(NDS)-0833, 2021). A site's number counts its element's sites in the structure's order.", "Spin–orbit coupling is left out, which can move the gradients at and beside Au. In our tests it moved some heavy elements' by next to nothing, and Bi's in Bi₂Se₃ by over half.", "The remaining notes are on the crystal's structure and ground state.", "In our tests on compounds of Rh, Ir, Pd, Pt or Au with oxygen or a halogen, the gap in r²SCAN+rVV10 was typically 30 to 50% narrower than HSE06's, which may itself be too wide.", "With spin–orbit coupling a gap in r²SCAN+rVV10 is usually too narrow, so it needn't be nearer the real one than the gap without."], "caution": "Some of these results are doubtful; see the notes after them.", "structure": {"cell": {"a": 8.523, "b": 14.762, "c": 8.52, "beta": 109.49}, "sites": [["Cs", "4i", 0.2559, 0, 0.7472], ["Cs", "8j", 0.2453, 0.33, 0.7464], ["Au", "2a", 0, 0, 0], ["Cl", "2d", 0, 0.5, 0.5], ["Cl", "4g", 0, 0.3327, 0], ["Cl", "4h", 0, 0.1643, 0.5]], "relaxed_in": "r²SCAN+rVV10", "starting_structure": "a calculated one from the Alexandria database"}, "values": {"sites": {"Cs1": {"Vzz_1e21_V_per_m2": 1.15, "asymmetry": 0.56, "isotope": "133Cs", "quadrupole_coupling_size_MHz": 0.095, "highest_NQR_line_MHz": 0.02}, "Cs2": {"Vzz_1e21_V_per_m2": 1.24, "asymmetry": 0.37, "isotope": "133Cs", "quadrupole_coupling_size_MHz": 0.103, "highest_NQR_line_MHz": 0.022}, "Au": {"Vzz_1e21_V_per_m2": -0.193, "asymmetry": 0.1, "Vzz_axis": "at 30° to its shortest bond (to Cs)", "isotope": "197Au", "quadrupole_coupling_size_MHz": 2.56, "highest_NQR_line_MHz": 1.28}, "Cl1": {"Vzz_1e21_V_per_m2": 0.27, "asymmetry": 0.9, "isotope": "35Cl", "quadrupole_coupling_size_MHz": 0.532, "highest_NQR_line_MHz": 0.3}, "Cl2": {"Vzz_1e21_V_per_m2": 0.125, "asymmetry": 0.16, "isotope": "35Cl", "quadrupole_coupling_size_MHz": 0.246, "highest_NQR_line_MHz": 0.124}, "Cl3": {"Vzz_1e21_V_per_m2": 0.169, "asymmetry": 0.0, "isotope": "35Cl", "quadrupole_coupling_size_MHz": 0.334, "highest_NQR_line_MHz": 0.167}}}, "ground_state": {"method": "r²SCAN+rVV10", "program": "dft", "energy_above_hull_meV_per_atom": 53, "magnetic_order": "none"}, "notes_on_the_results": {"notes": ["By Löwdin's projections in the DFT code, Au's d orbitals hold 9.82 electrons, and dxy + dx²−y² − (dxz + dyz)/2 − dz² is 0.00, with z along the axis of Vzz. These counts move charge from anions to cations, so they compare only between sites with like neighbours, and to about 0.03 electron. A positive imbalance makes Vzz more positive, but uneven p orbitals, which aren't counted, often outweigh it.", "The gradient at Au is less sure than the known error says. Those of linear gold(I) were 11 to 38% too small, and those of square-planar gold(III) up to 1.9 mm/s off, most of all where the measured one is near zero.", "Where the asymmetry is near 1, Vzz's sign and axis say little."]}, "run_times": {"this_property": ["r²SCAN+rVV10 single point with electric field gradients (12 atoms, 100 k-points): 77 s on 4 vCPUs (Intel Xeon).", "r²SCAN+rVV10 single point (12 atoms, 100 k-points): 25 s on 16 vCPUs (Intel Xeon).", "Together these used 12 vCPU-minutes."]}}